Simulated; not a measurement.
{"what": "the O 1s, Hf 4f and Si 2p XPS lines at a defect", "defect": "interstitial O", "place": "1.8 Å into the amorphous HfO₂ from interface 2, amorphous HfO₂ over amorphous SiO₂", "stack": "amorphous HfO₂ on amorphous SiO₂", "series": ["XPS lines: interstitial O in a stack of amorphous HfO₂ on amorphous SiO₂, by its depth at interface 2, amorphous HfO₂ over amorphous SiO₂"], "model": "The clean cell has 225 atoms and is 11.0 × 11.0 Å in the plane. It repeats 12 Å of amorphous HfO₂ and 12 Å of amorphous SiO₂, with no vacuum. The periodic stack has 12 Å of amorphous HfO₂ and 12 Å of amorphous SiO₂, with two abrupt interfaces and no hydrogen. Both glasses were melted and quenched together, with walls to keep their cations from mixing, on the learned potential NEP89, and then annealed on the learned potential PET-MAD, while a restraint kept the layers from polarising along the normal. This one was chosen from 12 that r²SCAN relaxed, by their energies, gaps, built-in fields and odd coordinations. r²SCAN aged it by keeping whichever of 441 local disturbances lowered it, and relaxed its atoms and its period at a fixed area. It is one model of many possible local structures.", "method": "XPS binding energies by ΔSCF in VASP 6.6.1, with plane waves to 420 eV and PAW potentials, in the screened hybrid HSE06, the meta-GGA r²SCAN and the GGA PBEsol, each self-consistent. A binding energy is the total energy with one core electron taken from one atom, less the ground state's, with the atoms held. The valence electrons relax about the hole. The hole is spherical and has no spin, and the other core electrons are frozen, so there are no multiplets, spin–orbit splittings, satellites or widths. The structures were relaxed beforehand in our DFT code's HSE06. The runs have the one k-point (¼, ¼, ¼). The electron leaves the cell, and the hole's periodic images are removed by this study's own solution of Komsa and Pasquarello's model, with the layers' calculated optical permittivities. That leaves a lone hole at its nearest interface, with the thick layer on each side going on for ever, and with any layer of under 8.5 Å between them as it is. No layer has free carriers. The defect has the lowest form that a search found near its site, from starts that were built by rule or proposed by learned potentials. It's named as it was built, and its bonds show what it became. Only a few of the added and near atoms have a hole. Most near ones were picked for a bond to an added atom or for the largest change of their potential in our DFT code, so they aren't typical. Each charge has the spin that a search for lower electronic states found in our DFT code, and keeps it with the hole. Of the charges that stayed at the defect, those given are up to three that HSE06 has lowest as the Fermi level crosses the gap of amorphous HfO₂, with the one at its top, and the neutral one of a bare O vacancy. None under −4 was tried, and those over +4 only for some impurities and added protons. The defect's own images are removed by that model too, with static permittivities, and its cell is lined up with the clean stack at the far atoms. The PAW files are Hf_sv_GW, O and Si_GW. VASP's warning from BRMIX comes once, as a charged cell's run starts from neutral atoms' densities, and is harmless there. Where mixing didn't settle, a run went on by direct minimisation, and any error from FEXCP is that first try's.", "known_errors": "Against measurements, this study's HSE06 values (r²SCAN's at metals) were off on average by 0.32 eV (28.4%) in 55 shifts of atoms at interfaces or defects (with the right sign in 50 of the 51 of 0.3 eV or more), 0.33 eV (12.1%) in 16 shifts between layers (with the right sign in 16 of the 16 of 0.3 eV or more) and 0.42 eV (42% of a typical shift of 1 eV) in 38 lines counted from another element's or from a metal's Fermi level. Our marks are 25% with nine right signs in ten for each of the first two groups, and 0.5 eV for the third. By those, the first misses. Without GeO₂'s values, whose miss led us to change Ge's PAW file, the first group was 0.29 eV (26.6%) off, and the first misses. 49 more measured values have no calculated one. A measured peak's assignment to a bonding is itself often inferred, and some were measured on another shell, as Ga's and Ge's 3d. Of the shifts in the first two groups, O's 12 were 0.50 eV (32.1%) off; Si's 36 were 0.20 eV (10.8%) off. As a test of the frozen core, HSE06's shifts between gas molecules were set against all-electron ΔSCF in PySCF: O 1s was, on average over 15 shifts, 0.02 eV (1%) off; Hf 4f was, on average over 3 shifts, 0.29 eV (21%) too large; Si 2p was, on average over 5 shifts, 0.26 eV (12%) too large. In r²SCAN, a cell of twice the area moved six shifts in three clean stacks by up to 0.04 eV (4% of a shift of 1 eV), and a 4 × 4 mesh of k-points by up to 0.01. A shift between two layers includes this model's interface dipole. Its error can only be judged from the band offsets, which have the functional's own error too. In our DFT code's HSE06 its barrier for holes from amorphous HfO₂ into amorphous SiO₂, as a mean over its interfaces, is 0.37 eV (36%) under the median of 2 laboratories' measurements. Over this study's defects the size checks average 0.02, 0.03 and 0.07 eV at charges 0, ±1 and ±2 (about 9, 3 and 6% of the initial-state changes), though far-reaching forms have none. At ±3 and ±4, where few have one, the correction for the defect's images averages 0.4 eV (25%). No higher charge has one, so those are the least sure. ", "notes": ["With the defect in charge +2, the added atom has pushed one of the stack's own over 2 Å away; some of its carriers may lie in one of the stack's own traps, and not on the defect; 22 bonds beyond the defect's own atoms have formed or broken, so the changes include a rearrangement of the stack.", "With the defect in charge 0, the added atom has pushed one of the stack's own over 2 Å away; 20 bonds beyond the defect's own atoms have formed or broken, so the changes include a rearrangement of the stack.", "With the defect in charge −2, the added atom has pushed one of the stack's own over 2 Å away; 14 bonds beyond the defect's own atoms have formed or broken, so the changes include a rearrangement of the stack.", "A hole and its periodic images can pull an empty level under the filled ones, and the lowest state then has electrons in that level, which sudden photoemission need not put there. Where that happened or was likely, or the run didn't settle, the value is instead that of the state which direct minimisation reaches from the ground state's orbitals, with no empty bands, of which VASP warns. That is so in r²SCAN for O89 in charge +2.", "No value is given where the hole pulls an empty level under the filled ones, and draws electrons into it, which sudden photoemission need not do. That is so in PBEsol for O89 in charge +2."], "conventions": "A shift is positive where the binding energy is higher, and counts from a layer's mean line in the clean stack: O 1s and Hf 4f from that of the amorphous HfO₂ and Si 2p from that of the amorphous SiO₂. A mean line is that of the layer's regular inner atoms, with their mean initial state and the mean screening of up to three of them. A shift's initial-state part is that of the core's Kohn–Sham level in the ground state, and its final-state part is the rest, which comes from how the hole is screened. Each binding energy is calculated as a difference from the same line in a gas, and put on an absolute scale by the measured O 1s at 539.9 eV in H₂O (as given in Huang, J. Chem. Theory Comput., 20, 7990, 2024) and Si 2p at 107.3 eV in SiH₄ (as given in Ozaki, arXiv:1607.05544, 2016). A shift uses no measured value. The valence edge of amorphous HfO₂ is its bulk's, at the layer's middle in the clean stack, in each functional's own bands, and a crystal's includes spin–orbit coupling. Its distance from this cell's last filled level is our DFT code's, with r²SCAN's for PBEsol. A measurement from the Fermi level is higher by that level's height over the edge. An IAO charge is an atom's charge in our DFT code's intrinsic atomic orbitals, in HSE06, without the hole. Atoms keep their numbers in the clean stack. A depth counts from the plane that divides two layers, which an interface's own atoms can lie on either side of. Interface 1 is amorphous HfO₂ under amorphous SiO₂. Interface 2 is amorphous HfO₂ over amorphous SiO₂. Added atoms follow the last. A change is an atom's binding energy with the defect, less its own in the clean stack. Places in Å count from the defect's centre, with z across the layers.", "mean_lines_of_the_clean_stack": [{"line": "Hf 4f", "layer": "amorphous HfO₂", "inner_atoms": 22, "of_which_a_hole_counts_in_the_mean": 3, "shift_eV": "the zero", "Hf 4f binding energy from the valence edge of amorphous HfO₂, less that of gaseous HfF₄ from the vacuum, eV": {"HSE06": -11.5, "r²SCAN": -10.71, "PBEsol": -10.43}, "standard_deviation_of_their_initial_state_shifts_in_PBEsol_eV": 0.26, "slope_of_the_layer's_initial_state_shifts_along_z_in_PBEsol_eV_per_nm": -0.24, "part of the line that is screening by the other layers, in the continuum model, eV": 0.05}, {"line": "O 1s", "layer": "amorphous HfO₂", "inner_atoms": 38, "of_which_a_hole_counts_in_the_mean": 3, "shift_eV": "the zero", "O 1s binding energy from the valence edge of amorphous HfO₂, eV": {"HSE06": 527.54, "r²SCAN": 528.27, "PBEsol": 528.68}, "standard_deviation_of_their_initial_state_shifts_in_PBEsol_eV": 0.28, "slope_of_the_layer's_initial_state_shifts_along_z_in_PBEsol_eV_per_nm": -0.24, "part of the line that is screening by the other layers, in the continuum model, eV": 0.06}, {"line": "Si 2p", "layer": "amorphous SiO₂", "inner_atoms": 16, "of_which_a_hole_counts_in_the_mean": 3, "shift_eV": "the zero", "Si 2p binding energy from the valence edge of amorphous HfO₂, eV": {"HSE06": 100.16, "r²SCAN": 100.88, "PBEsol": 100.97}, "standard_deviation_of_their_initial_state_shifts_in_PBEsol_eV": 0.2, "slope_of_the_layer's_initial_state_shifts_along_z_in_PBEsol_eV_per_nm": -0.17, "part of the line that is screening by the other layers, in the continuum model, eV": -0.11}, {"line": "O 1s", "layer": "amorphous SiO₂", "inner_atoms": 34, "of_which_a_hole_counts_in_the_mean": 3, "shift_eV": {"HSE06": 1.75, "r²SCAN": 1.81, "PBEsol": 1.71}, "O 1s binding energy from the valence edge of amorphous HfO₂, eV": {"HSE06": 529.28, "r²SCAN": 530.08, "PBEsol": 530.39}, "standard_deviation_of_their_initial_state_shifts_in_PBEsol_eV": 0.18, "slope_of_the_layer's_initial_state_shifts_along_z_in_PBEsol_eV_per_nm": -0.17, "part of the line that is screening by the other layers, in the continuum model, eV": -0.1}], "the_same_atoms_in_the_clean_stack": [{"atom": "Hf28", "place": "1.4 Å into the amorphous HfO₂ from interface 2", "bonds_angstrom": {"O115": 2.018, "O75": 2.028, "O183": 2.049, "O92": 2.094, "O216": 2.095, "O212": 2.483, "O89": 2.49}, "iao_charge": 1.59, "Hf 4f shift, eV": {"HSE06": -0.21, "r²SCAN": -0.2, "PBEsol": -0.21}, "parts_of_PBEsol's_shift_eV": {"initial_state": -0.33, "final_state": 0.12}}, {"atom": "Si146", "place": "0.9 Å into the amorphous SiO₂ from interface 2", "bonds_angstrom": {"O85": 1.622, "O176": 1.623, "O118": 1.632, "O223": 1.679}, "iao_charge": 1.79, "Si 2p shift, eV": {"HSE06": 0.06, "r²SCAN": 0.03, "PBEsol": 0.01}, "parts_of_PBEsol's_shift_eV": {"initial_state": 0.33, "final_state": -0.32}}, {"atom": "O89", "place": "2.9 Å into the amorphous HfO₂ from interface 2", "bonds_angstrom": {"Hf26": 1.992, "Hf31": 2.361, "Hf2": 2.382, "Hf28": 2.49}, "iao_charge": -0.8, "O 1s shift, eV": {"HSE06": -0.52, "r²SCAN": -0.49, "PBEsol": -0.46}, "parts_of_PBEsol's_shift_eV": {"initial_state": -0.26, "final_state": -0.2}}], "with_the_defect": [{"charge": "+2", "net_spin_moment_mu_B": 0, "place": "1.8 Å into the amorphous HfO₂ from interface 2", "new_bonds_angstrom": {"Hf5–O102": 2.51, "Hf9–O100": 2.4, "Hf12–O214": 2.18, "Hf14–O50": 2.55, "Hf15–O115": 2.13, "Hf15–O226": 2.32, "Hf16–O115": 2.27, "Hf21–O226": 2.39, "Hf28–O226": 2.13, "Hf29–O211": 2.38, "Hf31–O226": 2.2, "Hf37–O186": 2.49, "O89–O105": 1.45, "O102–O115": 1.43}, "broken_bonds_angstrom": {"Hf5–O170": 3.58, "Hf5–O214": 3.79, "Hf7–O211": 3.13, "Hf9–O204": 3.28, "Hf11–O69": 3.0, "Hf12–O194": 3.36, "Hf15–O63": 3.54, "Hf15–O102": 3.25, "Hf28–O89": 3.33, "Hf28–O115": 4.65, "Hf31–O115": 4.37, "Hf32–O54": 3.53}, "atoms_with_a_hole": [{"atom": "O226", "which": "added", "place": "1.7 Å into the amorphous HfO₂ from interface 2", "bonds_angstrom": {"Hf28": 2.127, "Hf31": 2.201, "Hf15": 2.317, "Hf21": 2.389}, "iao_charge": -0.85, "parts_of_PBEsol's_shift_eV": {"initial_state": 0.78, "final_state": -0.02}}, {"atom": "Hf28", "which": "bonded to the added O", "place": "1.4 Å into the amorphous HfO₂ from interface 2", "bonds_angstrom": {"O75": 2.008, "O183": 2.063, "O216": 2.083, "O92": 2.093, "O226": 2.127, "O212": 2.205}, "iao_charge": 1.59, "parts_of_PBEsol's_shift_eV": {"initial_state": 0.36, "final_state": 0.15}, "parts_of_PBEsol's_change_eV": {"final_state": 0.03}}, {"atom": "Si146", "which": "3.8 Å from the defect's centre", "place": "0.8 Å into the amorphous SiO₂ from interface 2", "bonds_angstrom": {"O176": 1.608, "O118": 1.622, "O85": 1.65, "O223": 1.665}, "iao_charge": 1.82, "Si 2p shift, eV": {"PBEsol": 0.6}, "parts_of_PBEsol's_shift_eV": {"initial_state": 0.92, "final_state": -0.32}, "parts_of_PBEsol's_change_eV": {"final_state": 0.01}}, {"atom": "O89", "which": "2.8 Å from the defect's centre", "place": "3.0 Å into the amorphous HfO₂ from interface 2", "bonds_angstrom": {"O105": 1.449, "Hf26": 2.214, "Hf31": 2.238}, "bond_angles_degrees": [68, 114, 161], "iao_charge": -0.41}], "near_atoms_angstrom": {"O226": [0.0, 0.0, 0.0], "Hf28": [-1.92, -0.82, -0.4], "Hf31": [2.11, 0.3], "Hf15": [1.33, -0.52, 1.82], "Hf21": [1.9, -0.23, -1.43], "O187": [2.28, 0.87, 0.39], "O103": [1.28, 2.33], "O216": [-2.48, -0.96], "O85": [1.32, 1.77, -1.71], "O89": [-1.51, 2.06, 1.21], "O92": [-1.69, -1.92, 1.37], "O62": [0.17, -0.77, -2.9], "O75": [-2.13, -0.06, -2.24], "O115": [2.52, -1.77, 0.57], "Si150": [0.05, -2.37, -2.33], "O208": [1.59, -2.37, -1.82], "O183": [0.39, 0.41], "Si146": [0.3, 2.78, -2.54]}}, {"charge": "0", "net_spin_moment_mu_B": 0, "place": "1.8 Å into the amorphous HfO₂ from interface 2", "new_bonds_angstrom": {"Hf5–O102": 2.34, "Hf9–O100": 2.78, "Hf12–O214": 2.19, "Hf15–O115": 2.12, "Hf15–O226": 2.22, "Hf16–O115": 2.25, "Hf21–O226": 2.23, "Hf22–O216": 2.42, "Hf28–O226": 2.09, "Hf29–O211": 2.44, "Hf31–O226": 2.29, "Hf37–O186": 2.55, "O102–O115": 1.43}, "broken_bonds_angstrom": {"Hf5–O170": 3.55, "Hf5–O214": 3.75, "Hf7–O211": 3.07, "Hf9–O204": 3.15, "Hf11–O69": 2.92, "Hf12–O194": 3.35, "Hf15–O63": 3.3, "Hf15–O102": 3.16, "Hf28–O115": 4.79, "Hf31–O115": 4.57, "Hf32–O54": 3.42}, "atoms_with_a_hole": [{"atom": "O226", "which": "added", "place": "1.8 Å into the amorphous HfO₂ from interface 2", "bonds_angstrom": {"Hf28": 2.092, "Hf15": 2.218, "Hf21": 2.228, "Hf31": 2.285}, "iao_charge": -0.82, "O 1s shift, eV": {"HSE06": 0.46, "r²SCAN": 0.42, "PBEsol": 0.37}, "parts_of_PBEsol's_shift_eV": {"initial_state": 0.33, "final_state": 0.04}}, {"atom": "Hf28", "which": "bonded to the added O", "place": "1.6 Å into the amorphous HfO₂ from interface 2", "bonds_angstrom": {"O183": 2.019, "O75": 2.034, "O92": 2.043, "O226": 2.092, "O89": 2.195, "O216": 2.275, "O212": 2.709}, "iao_charge": 1.58, "Hf 4f shift, eV": {"HSE06": -0.01, "r²SCAN": -0.01, "PBEsol": -0.03}, "parts_of_PBEsol's_shift_eV": {"initial_state": -0.12, "final_state": 0.09}, "change_eV": {"HSE06": 0.21, "r²SCAN": 0.19, "PBEsol": 0.18}, "parts_of_PBEsol's_change_eV": {"initial_state": 0.21, "final_state": -0.03}}, {"atom": "Si146", "which": "3.8 Å from the defect's centre", "place": "0.8 Å into the amorphous SiO₂ from interface 2", "bonds_angstrom": {"O176": 1.613, "O118": 1.627, "O85": 1.633, "O223": 1.656}, "iao_charge": 1.81, "Si 2p shift, eV": {"HSE06": 0.23, "r²SCAN": 0.18, "PBEsol": 0.16}, "parts_of_PBEsol's_shift_eV": {"initial_state": 0.47, "final_state": -0.31}, "change_eV": {"HSE06": 0.17, "r²SCAN": 0.16, "PBEsol": 0.15}, "parts_of_PBEsol's_change_eV": {"initial_state": 0.13, "final_state": 0.02}}, {"atom": "O89", "which": "2.5 Å from the defect's centre", "place": "2.7 Å into the amorphous HfO₂ from interface 2", "bonds_angstrom": {"Hf26": 2.113, "Hf28": 2.195, "Hf31": 2.237, "Hf2": 2.694}, "iao_charge": -0.82, "O 1s shift, eV": {"HSE06": -0.26, "r²SCAN": -0.25, "PBEsol": -0.25}, "parts_of_PBEsol's_shift_eV": {"initial_state": -0.09, "final_state": -0.16}, "change_eV": {"HSE06": 0.26, "r²SCAN": 0.24, "PBEsol": 0.21}, "parts_of_PBEsol's_change_eV": {"initial_state": 0.18, "final_state": 0.03}}], "near_atoms_angstrom": {"O226": [0.0, 0.0, 0.0], "Hf28": [-2.05, -0.37, -0.14], "Hf15": [1.26, -0.43, 1.77], "Hf21": [1.68, -0.07, -1.46], "Hf31": [0.25, 2.24, 0.39], "O187": [2.13, 0.99, 0.31], "O89": [-1.78, 1.5, 0.97], "O216": [-1.03, -2.3, -0.78], "O103": [1.35, 2.31], "O85": [1.06, 1.88, -1.74], "O62": [-0.1, -2.85], "O92": [-2.02, -1.73, 1.39], "O115": [2.47, -1.74], "Si150": [-0.23, -2.23, -2.18], "O75": [-2.34, 0.11, -2.09], "O208": [1.34, -2.24, -1.76], "O55": [0.54, -2.12, 2.57], "Si146": [0.04, 2.88, -2.53]}, "PBEsol's initial-state changes of the near atoms' lines, with no hole, eV": {"Hf28 4f": 0.21, "Hf15 4f": 0.09, "Hf21 4f": 0.05, "Hf31 4f": 0.08, "O187 1s": 0.04, "O89 1s": 0.18, "O216 1s": 0.52, "O103 1s": 0.12, "O85 1s": 0.43, "O62 1s": 0.09, "O92 1s": 0.1, "O115 1s": 2.54, "Si150 2p": 0.25, "O75 1s": 0.35, "O208 1s": 0.15, "O55 1s": 0.2}}, {"charge": "−2", "net_spin_moment_mu_B": 0, "place": "0.3 Å into the amorphous SiO₂ from interface 2", "new_bonds_angstrom": {"Hf15–O115": 2.38, "Hf15–O170": 2.17, "Hf16–O170": 2.21, "Hf21–O226": 2.14, "Hf22–O102": 2.01, "Hf31–O226": 2.3, "Hf35–O55": 2.23, "O85–Si138": 1.6, "Si146–O226": 1.62}, "broken_bonds_angstrom": {"Hf5–O214": 3.07, "Hf15–O55": 3.4, "Hf21–O102": 3.44, "Hf28–O212": 3.02, "Hf31–O85": 4.9, "Hf35–O43": 3.18, "O85–Si146": 4.5, "Si138–O170": 3.12}, "atoms_with_a_hole": [{"atom": "O226", "which": "added", "place": "0.3 Å into the amorphous SiO₂ from interface 2", "bonds_angstrom": {"Si146": 1.617, "Hf21": 2.138, "Hf31": 2.301}, "bond_angles_degrees": [95, 98, 145], "parts_of_PBEsol's_shift_eV": {"initial_state": -0.21}}, {"atom": "Hf28", "which": "4.2 Å from the defect's centre", "place": "1.5 Å into the amorphous HfO₂ from interface 2", "bonds_angstrom": {"O216": 2.008, "O75": 2.051, "O183": 2.069, "O115": 2.093, "O92": 2.097, "O89": 2.223}, "iao_charge": 1.59, "Hf 4f shift, eV": {"r²SCAN": -0.48}, "parts_of_PBEsol's_shift_eV": {"initial_state": -0.61, "final_state": 0.16}, "change_eV": {"HSE06": -0.29, "r²SCAN": -0.28, "PBEsol": -0.25}, "parts_of_PBEsol's_change_eV": {"initial_state": -0.28, "final_state": 0.03}}, {"atom": "Si146", "which": "bonded to the added O", "place": "0.9 Å into the amorphous SiO₂ from interface 2", "bonds_angstrom": {"O176": 1.609, "O226": 1.617, "O118": 1.628, "O223": 1.664}, "iao_charge": 1.79, "Si 2p shift, eV": {"HSE06": -0.4, "r²SCAN": -0.42, "PBEsol": -0.4}, "parts_of_PBEsol's_shift_eV": {"initial_state": -0.12, "final_state": -0.28}, "change_eV": {"HSE06": -0.46, "PBEsol": -0.41}, "parts_of_PBEsol's_change_eV": {"final_state": 0.04}}, {"atom": "O89", "which": "4.1 Å from the defect's centre", "place": "2.8 Å into the amorphous HfO₂ from interface 2", "bonds_angstrom": {"Hf26": 2.059, "Hf28": 2.223, "Hf2": 2.377, "Hf31": 2.44}, "iao_charge": -0.82, "O 1s shift, eV": {"r²SCAN": -0.43, "PBEsol": -0.4}, "parts_of_PBEsol's_shift_eV": {"initial_state": -0.29, "final_state": -0.11}, "change_eV": {"HSE06": 0.07, "r²SCAN": 0.06, "PBEsol": 0.06}, "parts_of_PBEsol's_change_eV": {"initial_state": -0.03, "final_state": 0.09}}], "near_atoms_angstrom": {"O226": [0.0, 0.0, 0.0], "Si146": [-1.11, 0.99], "Hf21": [0.64, -2.03, 0.17], "Hf31": [0.23, 2.21], "O187": [1.27, -0.82, 1.88], "O223": [-1.84, 1.4], "O118": [-2.01, 0.07, -1.62], "O115": [-0.91, -1.85, 1.69], "O176": [-0.49, 2.28, -1.36], "O62": [-1.24, -2.52, -1.23], "O85": [2.08, -2.14, -1.16], "Si132": [-2.54, -1.47, -1.44], "O175": [2.1, 2.22, -1.32], "O203": [1.18, 1.45, 2.85], "Si128": [0.83, 3.24, -1.23], "O75": [-3.34, -1.63, -0.08], "O170": [1.8, -3.21, 1.43], "O89": [-2.71, 3.05], "Hf28": [-2.92, -2.42, 1.77]}, "PBEsol's initial-state changes of the near atoms' lines, with no hole, eV": {"Hf21 4f": -0.61, "Hf31 4f": -0.14, "O187 1s": -0.47, "O223 1s": -0.32, "O118 1s": -0.35, "O115 1s": -0.08, "O176 1s": -0.46, "O62 1s": -0.48, "O85 1s": -0.54, "Si132 2p": -0.25, "O175 1s": -0.35, "O203 1s": -0.19, "Si128 2p": -0.49, "O75 1s": -0.25, "O170 1s": -0.83}}], "agreement_of_the_functionals_on_the_changes": {"margin": 0.1, "all methods": {"on_each_atom's_sign": {"agree": 8, "disagree": 0, "too_close_to_tell": 1}, "on_each_pair's_order": {"agree": 32, "disagree": 0, "too_close_to_tell": 4}}, "r²SCAN against HSE06": {"on_each_atom's_sign": {"agree": 8, "disagree": 0, "too_close_to_tell": 1}, "on_each_pair's_order": {"agree": 32, "disagree": 0, "too_close_to_tell": 4}, "mean_difference": -0.0422, "mean_absolute_difference_as_percent_of_the_mean_size": 6.1, "mean_absolute_difference_in_changes_between_atoms_as_percent_of_their_mean_size": 5.8}, "PBEsol against HSE06": {"on_each_atom's_sign": {"agree": 7, "disagree": 0, "too_close_to_tell": 1}, "on_each_pair's_order": {"agree": 24, "disagree": 0, "too_close_to_tell": 4}, "mean_difference": -0.0275, "mean_absolute_difference_as_percent_of_the_mean_size": 13.5, "mean_absolute_difference_in_changes_between_atoms_as_percent_of_their_mean_size": 13.2}}, "median minutes for one hole on 32 CPUs, with each functional starting from the last one's orbitals": {"PBEsol": 5.0, "r²SCAN": 5.1, "HSE06": 29.0}, "run_times": ["single points of the ground state in VASP, in PBEsol, then r²SCAN, then HSE06, 4 runs (225 to 226 atoms): 2,423 to 4,201 s each on 32 vCPUs (AMD EPYC, Intel Xeon).", "single points with a core hole in VASP, in PBEsol, then r²SCAN, then HSE06, 27 runs (225 to 226 atoms): 1,575 to 5,924 s each on 32 vCPUs (AMD EPYC, Intel Xeon).", "single points with a core hole and no empty bands in VASP, from PBEsol's ground state, in PBEsol, then r²SCAN (226 atoms): 885 s on 32 vCPUs (AMD EPYC)."]}